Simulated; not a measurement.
{"series": "Si in place of the Ga on the dangling bonds in a stack of SiO₂ on the polar faces of Al₀.₂₅Ga₀.₇₅N", "what_changes": "the site", "about": "These values are gathered from the members' own records, and the series may have further members that aren't given here. A pair of members is compared in the methods that have both. The methods disagree on it if two put it in opposite orders, each by more than any stated margin, and it's otherwise too close to tell if one is within that margin. Signs are counted likewise. A percentage is null where the mean size is within the margin. Agreement between methods doesn't show that they're right.", "quantities": [{"quantity": "the energy that passivation takes up, in eV, with atoms exchanged with their elements and the Fermi level at mid-gap in Al₀.₂₅Ga₀.₇₅N", "methods_and_checks": ["Plane-wave PAW DFT, with waves that fade out about a cutoff of 510 eV and end at 561, the one k-point (¼, ¼, ¼) and 0.01 eV of Gaussian smearing. The meta-GGA r²SCAN and the screened hybrid HSE06 each relaxed all the atoms, at a fixed lattice. The learned potential PET-MAD proposed the forms. Each defect is in its lowest held charge, and a group such as OH is whole unless a note says otherwise. A layer's band edges are calculated apart, in the same functional on a k-mesh, and lined up by the potential at its inner atoms. They are the bulk material's, and lack a thin layer's confinement, though a monolayer's are those of the lone sheet. A crystal's have r²SCAN's shift from spin–orbit coupling, which nothing else has, and a glass's lie in the tails of its bands. Against 10 measured activation energies of H₂'s reaction with dangling bonds and of the H's loss, with zero-point terms, HSE06 was 0.35 eV off on average (16% of their size). That missed our marks, but beat predicting no change between like cases. The others' mean misses were: HISS 0.36 eV (17%), r²SCAN 0.39 eV (18%). At the Si and Ge of a channel, its barriers counted from H₂ in the gas were on average 0.33 eV too low (21%), and its energies to free an H atom 0.48 eV too high (18%). Some of the measured barriers count from H₂ dissolved in the oxide, which could move that first error by 0.1 eV (6%) either way. Those are all in Si, SiGe, SiC or SiO₂, and no other material's, passivant's or step's energy was checked. r²SCAN's anharmonic X–H stretches were on average 2.6% from 12 measured ones, some of them on free surfaces. That failed our check, as it did no better between like cases than predicting no change. Against 10 measured levels of dangling bonds at Si and SiC under SiO₂, HSE06 was 0.58 eV off on average (28% of the gap). That failed our check, as it did no better between like cases than predicting no change. On Si its +1/0 levels were on average 0.31 eV too low (28%), and its 0/−1 levels 0.13 eV too high (12%). On SiC those of a C adatom over a second-layer C, which may not be the measured centre, were 2.01 eV too high (62%). On the hollow site, which was tried afterwards, its +1/0 level was 0.43 eV too low (13%), and its 0/−1 level 0.92 eV too high (28%). Against 46 measured levels of main-group defects in bulk crystals, placed in the middle of such stacks' channels, HSE06 gave a value for 43, and was 0.13 eV off on average (7% of the gap). That missed our marks, but beat predicting no change between like cases. Against 24 measured levels of transition metals placed likewise, HSE06 was 0.18 eV off on average (13% of the gap). That passed our check. Against 9 measured levels in insulators, which are less surely assigned, HSE06 gave a value for 7, and was 0.54 eV off on average (8% of the insulator's calculated gap), mostly too low. That missed our marks, but beat predicting no change between like cases. Against 36 measured valence offsets at insulators, HSE06 was 0.73 eV off on average (36% of their size), mostly too low. That missed our marks, but beat predicting no change between like cases. HSE06's isotropic hyperfine couplings were a median of 22% from 9 measured ones. That missed our marks, but beat predicting no change between like cases. For SiO₂ on the polar faces of Al₀.₂₅Ga₀.₇₅N, the HSE06 barrier for holes from Al₀.₂₅Ga₀.₇₅N into amorphous SiO₂, at its (0001) face, is 2.27 eV (70%) under one laboratory's measurement."], "members": [{"member": "a dangling bond on Ga, backed by three N, at H155, 0.5 Å into the Al₀.₂₅Ga₀.₇₅N from interface 1, the metal face, (0001), of Al₀.₂₅Ga₀.₇₅N under SiO₂", "note": "At mid-gap HSE06 has the charge +1 when bare, and +2 with the passivant. With the passivant: In r²SCAN charge +2 lies 0.61 eV lower, by its relaxation alone, once the defect has moved to a site nearby, which isn't counted here. ", "HSE06": 0.2, "HISS": 0.22, "r²SCAN": 0.24}, {"member": "a dangling bond on Ga, backed by three N, at H156, 0.6 Å into the Al₀.₂₅Ga₀.₇₅N from interface 1, the metal face, (0001), of Al₀.₂₅Ga₀.₇₅N under SiO₂", "note": "At mid-gap HSE06 has the charge +1 when bare, and +2 with the passivant. "}]}, {"quantity": "the level +2/+1 with the passivant, in eV over the valence edge of Al₀.₂₅Ga₀.₇₅N", "methods_and_checks": ["Plane-wave PAW DFT, with waves that fade out about a cutoff of 510 eV and end at 561, the one k-point (¼, ¼, ¼) and 0.01 eV of Gaussian smearing. The meta-GGA r²SCAN and the screened hybrid HSE06 each relaxed all the atoms, at a fixed lattice. The learned potential PET-MAD proposed the forms. Each defect is in its lowest held charge, and a group such as OH is whole unless a note says otherwise. A layer's band edges are calculated apart, in the same functional on a k-mesh, and lined up by the potential at its inner atoms. They are the bulk material's, and lack a thin layer's confinement, though a monolayer's are those of the lone sheet. A crystal's have r²SCAN's shift from spin–orbit coupling, which nothing else has, and a glass's lie in the tails of its bands. Against 10 measured activation energies of H₂'s reaction with dangling bonds and of the H's loss, with zero-point terms, HSE06 was 0.35 eV off on average (16% of their size). That missed our marks, but beat predicting no change between like cases. The others' mean misses were: HISS 0.36 eV (17%), r²SCAN 0.39 eV (18%). At the Si and Ge of a channel, its barriers counted from H₂ in the gas were on average 0.33 eV too low (21%), and its energies to free an H atom 0.48 eV too high (18%). Some of the measured barriers count from H₂ dissolved in the oxide, which could move that first error by 0.1 eV (6%) either way. Those are all in Si, SiGe, SiC or SiO₂, and no other material's, passivant's or step's energy was checked. r²SCAN's anharmonic X–H stretches were on average 2.6% from 12 measured ones, some of them on free surfaces. That failed our check, as it did no better between like cases than predicting no change. Against 10 measured levels of dangling bonds at Si and SiC under SiO₂, HSE06 was 0.58 eV off on average (28% of the gap). That failed our check, as it did no better between like cases than predicting no change. On Si its +1/0 levels were on average 0.31 eV too low (28%), and its 0/−1 levels 0.13 eV too high (12%). On SiC those of a C adatom over a second-layer C, which may not be the measured centre, were 2.01 eV too high (62%). On the hollow site, which was tried afterwards, its +1/0 level was 0.43 eV too low (13%), and its 0/−1 level 0.92 eV too high (28%). Against 46 measured levels of main-group defects in bulk crystals, placed in the middle of such stacks' channels, HSE06 gave a value for 43, and was 0.13 eV off on average (7% of the gap). That missed our marks, but beat predicting no change between like cases. Against 24 measured levels of transition metals placed likewise, HSE06 was 0.18 eV off on average (13% of the gap). That passed our check. Against 9 measured levels in insulators, which are less surely assigned, HSE06 gave a value for 7, and was 0.54 eV off on average (8% of the insulator's calculated gap), mostly too low. That missed our marks, but beat predicting no change between like cases. Against 36 measured valence offsets at insulators, HSE06 was 0.73 eV off on average (36% of their size), mostly too low. That missed our marks, but beat predicting no change between like cases. HSE06's isotropic hyperfine couplings were a median of 22% from 9 measured ones. That missed our marks, but beat predicting no change between like cases. For SiO₂ on the polar faces of Al₀.₂₅Ga₀.₇₅N, the HSE06 barrier for holes from Al₀.₂₅Ga₀.₇₅N into amorphous SiO₂, at its (0001) face, is 2.27 eV (70%) under one laboratory's measurement."], "members": [{"member": "a dangling bond on Ga, backed by three N, at H155, 0.5 Å into the Al₀.₂₅Ga₀.₇₅N from interface 1, the metal face, (0001), of Al₀.₂₅Ga₀.₇₅N under SiO₂", "note": "With the passivant: In r²SCAN charge +2 lies 0.61 eV lower, by its relaxation alone, once the defect has moved to a site nearby, which isn't counted here. ", "HSE06": 2.03, "HISS": 2.44, "TASK": 1.58, "r²SCAN": 1.36}, {"member": "a dangling bond on Ga, backed by three N, at H156, 0.6 Å into the Al₀.₂₅Ga₀.₇₅N from interface 1, the metal face, (0001), of Al₀.₂₅Ga₀.₇₅N under SiO₂", "HSE06": 2.27, "HISS": 2.71, "TASK": 1.81, "r²SCAN": 1.55}], "agreement": {"margin": 0.05, "HISS against HSE06": {"on_each_member's_sign": {"agree": 2, "disagree": 0}, "on_each_pair's_order": {"agree": 1, "disagree": 0}, "mean_difference": 0.425, "mean_absolute_difference_as_percent_of_the_mean_size": 19.8, "mean_absolute_difference_in_changes_between_members_as_percent_of_their_mean_size": 12.5}, "TASK against HSE06": {"on_each_member's_sign": {"agree": 2, "disagree": 0}, "on_each_pair's_order": {"agree": 1, "disagree": 0}, "mean_difference": -0.455, "mean_absolute_difference_as_percent_of_the_mean_size": 21.2, "mean_absolute_difference_in_changes_between_members_as_percent_of_their_mean_size": 4.2}, "r²SCAN against HSE06": {"on_each_member's_sign": {"agree": 2, "disagree": 0}, "on_each_pair's_order": {"agree": 1, "disagree": 0}, "mean_difference": -0.695, "mean_absolute_difference_as_percent_of_the_mean_size": 32.3, "mean_absolute_difference_in_changes_between_members_as_percent_of_their_mean_size": 20.8}}}, {"quantity": "the level +1/0 with the passivant, in eV over the valence edge of Al₀.₂₅Ga₀.₇₅N", "methods_and_checks": ["Plane-wave PAW DFT, with waves that fade out about a cutoff of 510 eV and end at 561, the one k-point (¼, ¼, ¼) and 0.01 eV of Gaussian smearing. The meta-GGA r²SCAN and the screened hybrid HSE06 each relaxed all the atoms, at a fixed lattice. The learned potential PET-MAD proposed the forms. Each defect is in its lowest held charge, and a group such as OH is whole unless a note says otherwise. A layer's band edges are calculated apart, in the same functional on a k-mesh, and lined up by the potential at its inner atoms. They are the bulk material's, and lack a thin layer's confinement, though a monolayer's are those of the lone sheet. A crystal's have r²SCAN's shift from spin–orbit coupling, which nothing else has, and a glass's lie in the tails of its bands. Against 10 measured activation energies of H₂'s reaction with dangling bonds and of the H's loss, with zero-point terms, HSE06 was 0.35 eV off on average (16% of their size). That missed our marks, but beat predicting no change between like cases. The others' mean misses were: HISS 0.36 eV (17%), r²SCAN 0.39 eV (18%). At the Si and Ge of a channel, its barriers counted from H₂ in the gas were on average 0.33 eV too low (21%), and its energies to free an H atom 0.48 eV too high (18%). Some of the measured barriers count from H₂ dissolved in the oxide, which could move that first error by 0.1 eV (6%) either way. Those are all in Si, SiGe, SiC or SiO₂, and no other material's, passivant's or step's energy was checked. r²SCAN's anharmonic X–H stretches were on average 2.6% from 12 measured ones, some of them on free surfaces. That failed our check, as it did no better between like cases than predicting no change. Against 10 measured levels of dangling bonds at Si and SiC under SiO₂, HSE06 was 0.58 eV off on average (28% of the gap). That failed our check, as it did no better between like cases than predicting no change. On Si its +1/0 levels were on average 0.31 eV too low (28%), and its 0/−1 levels 0.13 eV too high (12%). On SiC those of a C adatom over a second-layer C, which may not be the measured centre, were 2.01 eV too high (62%). On the hollow site, which was tried afterwards, its +1/0 level was 0.43 eV too low (13%), and its 0/−1 level 0.92 eV too high (28%). Against 46 measured levels of main-group defects in bulk crystals, placed in the middle of such stacks' channels, HSE06 gave a value for 43, and was 0.13 eV off on average (7% of the gap). That missed our marks, but beat predicting no change between like cases. Against 24 measured levels of transition metals placed likewise, HSE06 was 0.18 eV off on average (13% of the gap). That passed our check. Against 9 measured levels in insulators, which are less surely assigned, HSE06 gave a value for 7, and was 0.54 eV off on average (8% of the insulator's calculated gap), mostly too low. That missed our marks, but beat predicting no change between like cases. Against 36 measured valence offsets at insulators, HSE06 was 0.73 eV off on average (36% of their size), mostly too low. That missed our marks, but beat predicting no change between like cases. HSE06's isotropic hyperfine couplings were a median of 22% from 9 measured ones. That missed our marks, but beat predicting no change between like cases. For SiO₂ on the polar faces of Al₀.₂₅Ga₀.₇₅N, the HSE06 barrier for holes from Al₀.₂₅Ga₀.₇₅N into amorphous SiO₂, at its (0001) face, is 2.27 eV (70%) under one laboratory's measurement."], "members": [{"member": "a dangling bond on Ga, backed by three N, at H155, 0.5 Å into the Al₀.₂₅Ga₀.₇₅N from interface 1, the metal face, (0001), of Al₀.₂₅Ga₀.₇₅N under SiO₂", "note": "With the passivant: In r²SCAN charge +2 lies 0.61 eV lower, by its relaxation alone, once the defect has moved to a site nearby, which isn't counted here. ", "HSE06": 2.88, "HISS": 3.49, "TASK": 2.67, "r²SCAN": 2.34}, {"member": "a dangling bond on Ga, backed by three N, at H156, 0.6 Å into the Al₀.₂₅Ga₀.₇₅N from interface 1, the metal face, (0001), of Al₀.₂₅Ga₀.₇₅N under SiO₂", "HSE06": 2.91, "HISS": 3.52, "TASK": 2.71, "r²SCAN": 2.38}], "agreement": {"margin": 0.05, "HISS against HSE06": {"on_each_member's_sign": {"agree": 2, "disagree": 0}, "on_each_pair's_order": {"agree": 0, "disagree": 0, "too_close_to_tell": 1}, "mean_difference": 0.61, "mean_absolute_difference_as_percent_of_the_mean_size": 21.1, "mean_absolute_difference_in_changes_between_members_as_percent_of_their_mean_size": null}, "TASK against HSE06": {"on_each_member's_sign": {"agree": 2, "disagree": 0}, "on_each_pair's_order": {"agree": 0, "disagree": 0, "too_close_to_tell": 1}, "mean_difference": -0.205, "mean_absolute_difference_as_percent_of_the_mean_size": 7.1, "mean_absolute_difference_in_changes_between_members_as_percent_of_their_mean_size": null}, "r²SCAN against HSE06": {"on_each_member's_sign": {"agree": 2, "disagree": 0}, "on_each_pair's_order": {"agree": 0, "disagree": 0, "too_close_to_tell": 1}, "mean_difference": -0.535, "mean_absolute_difference_as_percent_of_the_mean_size": 18.5, "mean_absolute_difference_in_changes_between_members_as_percent_of_their_mean_size": null}}}]}